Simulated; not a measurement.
{"material": "amorphous GeO₂ on Si", "family": "amorphous insulators on silicon, germanium and other cubic channels", "design": {"channel": "Si", "host": "Ge", "guest": null, "share": 0.5, "nitrogen": 0}, "what": "one periodic stack of amorphous GeO₂ and Si(001), with two interfaces", "formula": "Ge42O100Si88", "method": "A stack is periodic, with two abrupt interfaces on Si(001), and has no native oxide, interlayer, hydrogen or fixed charge. The insulator has just enough extra anions to take the electrons of the faces' cut bonds. The insulator was melted and quenched between the faces by the learned potential PET-MAD, with every mass set to 25 u, under restraints that keep the channel whole, its back bonds free of anions, the anions apart and the film unpolarised. Then r²SCAN relaxed it for up to about eight steps at one k-point, with the channel's inner planes held, and lined up the two sides by the potentials at their atoms. The insulator's edges are medians over 6 cells of the glass alone, which PET-MAD quenched and r²SCAN relaxed. They are from PBE0 with 1/ε∞ of exact exchange, in one snapshot of PET-MAD's zero-point and 300 K vibrations. The channel's edges are HSE06's at r²SCAN's lattice, with the valence edge raised as spin–orbit coupling raises r²SCAN's. The code is our DFT code, but for the channel's lattice and spin–orbit shift and the glass's ε∞, which are VASP's.", "check_against_measurements": {"summary": "This method failed its check, against internal photoemission from one group on 12 channels and photoemission from seven groups on silicon. Between channels, a change in the insulator's conduction edge over the channel's valence edge was 0.68 eV off (root mean square), where 0.5 was allowed and predicting no change gives 0.70. A change of insulator was 0.69 eV off for electrons, against 0.64, and 0.87 for holes, against 0.92. Without silica, both were about twice as far off as predicting no change. Against internal photoemission, the conduction edges of insulators other than silica lay 0.5 eV too low on silicon, on average, and 0.5 eV too high on germanium. Barriers for holes were 0.7 eV too high on average, and Al₂O₃'s and HfO₂'s on silicon 0.9 to 2.3 eV too high. Nine of the alloy channels weren't compared, SiGe among them. The channel's gap, which the barrier for electrons subtracts, is unchecked, as are the density, the permittivity and the bonds.", "properties": {}}, "caveats": ["The potential feels no long-range field, and it sets where the ions near the interface end up, and so the interface's dipole. Melting eight pairs again in r²SCAN moved their mean barriers by up to 0.7 eV, and the standard errors leave that out.", "A stack has a gap if r²SCAN gives it over 0.3 eV at its one k-point. The others are averaged in, and the mean is unsound if they are the majority.", "By our own rule, a cell is partly crystallised if its cations' strongest Bragg peak is over half a perfect crystal's. Glassy ones have 0.15 to 0.4 of it, and some lie between.", "The hybrid's gaps of these glasses can miss those of real films by about 2 eV either way. Silica's is 9.9 eV against a measured 8.9 (Afanas'ev and Stesmans, 2000)."], "this_stack": {"electron_barrier_ev": 0.501, "hole_barrier_ev": 5.026, "r2scan_gap_at_one_k_point_ev": 0.374}, "mean_of_all_stacks": {"electron_barrier_ev": null, "hole_barrier_ev": null, "percent_with_a_gap": 20.0}, "partly_crystallised": false, "strongest_bragg_peak_of_the_cations": 0.221, "mean_atom_of_the_channel_faces": {"bonds_to_insulator_anions": 2.25, "bonds_to_insulator_cations": 0.0, "bonds_along_the_face": 0.0, "share_with_under_four_bonds": 0.0}, "largest_force_left_ev_angstrom": 0.729, "quench_ps": 13.8, "structure_from_learned_potential": {"lattice_angstrom": [[10.88, 0.0, 0.0], [0.0, 10.88, 0.0], [0.0, 0.0, 33.709]], "sites_fractional": [["Si", 0.027, 0.0266, 0.3976], ["Si", 0.2302, 0.2345, 0.3967], ["Si", 0.9916, 0.4717, 0.4016], ["Si", 0.2602, 0.7815, 0.405], ["Si", 0.486, 0.9691, 0.4007], ["Si", 0.7601, 0.3128, 0.4233], ["Si", 0.5135, 0.5283, 0.4031], ["Si", 0.7294, 0.7253, 0.4005], ["Si", 0.1271, 0.3761, 0.3579], ["Si", 0.3825, 0.1226, 0.3635], ["Si", 0.1265, 0.8778, 0.36], ["Si", 0.3675, 0.6321, 0.3644], ["Si", 0.6286, 0.3735, 0.3684], ["Si", 0.8854, 0.1177, 0.3561], ["Si", 0.6249, 0.8665, 0.3601], ["Si", 0.8779, 0.6181, 0.3637], ["Si", 0.9999, 0.2535, 0.3197], ["Si", 0.254, 0.0033, 0.3218], ["Si", 0.9982, 0.7481, 0.3234], ["Si", 0.2534, 0.5046, 0.3221], ["Si", 0.5054, 0.2518, 0.3249], ["Si", 0.7463, 0.9981, 0.3222], ["Si", 0.4953, 0.7467, 0.3215], ["Si", 0.7491, 0.4961, 0.3239], ["Si", 0.125, 0.125, 0.2824], ["Si", 0.375, 0.375, 0.2824], ["Si", 0.125, 0.625, 0.2824], ["Si", 0.375, 0.875, 0.2824], ["Si", 0.625, 0.125, 0.2824], ["Si", 0.875, 0.375, 0.2824], ["Si", 0.625, 0.625, 0.2824], ["Si", 0.875, 0.875, 0.2824], ["Si", 0.0, 0.0, 0.2421], ["Si", 0.25, 0.25, 0.2421], ["Si", 0.0, 0.5, 0.2421], ["Si", 0.25, 0.75, 0.2421], ["Si", 0.5, 0.0, 0.2421], ["Si", 0.75, 0.25, 0.2421], ["Si", 0.5, 0.5, 0.2421], ["Si", 0.75, 0.75, 0.2421], ["Si", 0.125, 0.375, 0.2017], ["Si", 0.375, 0.125, 0.2017], ["Si", 0.125, 0.875, 0.2017], ["Si", 0.375, 0.625, 0.2017], ["Si", 0.625, 0.375, 0.2017], ["Si", 0.875, 0.125, 0.2017], ["Si", 0.625, 0.875, 0.2017], ["Si", 0.875, 0.625, 0.2017], ["Si", 0.0, 0.25, 0.1614], ["Si", 0.25, 0.0, 0.1614], ["Si", 0.0, 0.75, 0.1614], ["Si", 0.25, 0.5, 0.1614], ["Si", 0.5, 0.25, 0.1614], ["Si", 0.75, 0.0, 0.1614], ["Si", 0.5, 0.75, 0.1614], ["Si", 0.75, 0.5, 0.1614], ["Si", 0.125, 0.125, 0.121], ["Si", 0.375, 0.375, 0.121], ["Si", 0.125, 0.625, 0.121], ["Si", 0.375, 0.875, 0.121], ["Si", 0.625, 0.125, 0.121], ["Si", 0.875, 0.375, 0.121], ["Si", 0.625, 0.625, 0.121], ["Si", 0.875, 0.875, 0.121], ["Si", 0.0029, 0.9929, 0.0798], ["Si", 0.2516, 0.26, 0.0798], ["Si", 0.0064, 0.5033, 0.0785], ["Si", 0.2515, 0.7505, 0.0794], ["Si", 0.502, 0.9932, 0.0815], ["Si", 0.7569, 0.2488, 0.0788], ["Si", 0.5052, 0.4947, 0.0808], ["Si", 0.7499, 0.7489, 0.079], ["Si", 0.1873, 0.4353, 0.0413], ["Si", 0.3808, 0.1284, 0.0454], ["Si", 0.1303, 0.877, 0.0362], ["Si", 0.3589, 0.5985, 0.0427], ["Si", 0.6348, 0.3762, 0.038], ["Si", 0.8734, 0.1092, 0.0387], ["Si", 0.6068, 0.8578, 0.0379], ["Si", 0.8785, 0.6244, 0.0394], ["Si", 0.0014, 0.1476, 0.9841], ["Si", 0.2407, 0.0414, 0.0028], ["Si", 0.0205, 0.7264, 0.9971], ["Si", 0.1748, 0.4942, 0.9746], ["Si", 0.5245, 0.2197, 0.0043], ["Si", 0.7165, 0.0038, 0.0011], ["Si", 0.504, 0.7034, 0.9952], ["Si", 0.7094, 0.5, 0.9839], ["O", 0.3415, 0.5263, 0.7494], ["Ge", 0.5328, 0.8867, 0.5846], ["O", 0.0127, 0.0158, 0.961], ["O", 0.1813, 0.7502, 0.4429], ["Ge", 0.93, 0.4813, 0.8472], ["O", 0.6941, 0.7251, 0.5071], ["Ge", 0.9072, 0.9166, 0.9406], ["Ge", 0.7258, 0.5675, 0.7224], ["Ge", 0.6245, 0.1356, 0.5559], ["O", 0.7854, 0.9673, 0.4949], ["O", 0.1135, 0.0126, 0.7636], ["O", 0.2154, 0.6852, 0.8016], ["O", 0.8253, 0.3304, 0.5393], ["O", 0.4013, 0.9545, 0.6044], ["Ge", 0.3443, 0.0152, 0.9146], ["O", 0.7217, 0.3941, 0.4614], ["Ge", 0.5431, 0.1229, 0.4739], ["O", 0.312, 0.8704, 0.893], ["O", 0.4554, 0.3821, 0.889], ["Ge", 0.0425, 0.3432, 0.7641], ["O", 0.875, 0.864, 0.6532], ["O", 0.621, 0.6286, 0.4126], ["O", 0.5336, 0.195, 0.6706], ["O", 0.1494, 0.6278, 0.5114], ["Ge", 0.3594, 0.1979, 0.5375], ["O", 0.2109, 0.3839, 0.8714], ["Ge", 0.4138, 0.7464, 0.9013], ["Ge", 0.3215, 0.4684, 0.8995], ["Ge", 0.065, 0.7043, 0.8174], ["O", 0.1491, 0.1613, 0.993], ["O", 0.6619, 0.1736, 0.5058], ["Ge", 0.8064, 0.8655, 0.6058], ["Ge", 0.6831, 0.2042, 0.646], ["O", 0.4582, 0.2909, 0.7567], ["Ge", 0.492, 0.2959, 0.8091], ["Ge", 0.8648, 0.0761, 0.4683], ["O", 0.4454, 0.0271, 0.7386], ["O", 0.5496, 0.4439, 0.8145], ["O", 0.0042, 0.3924, 0.8114], ["O", 0.3754, 0.875, 0.4126], ["O", 0.465, 0.2631, 0.9614], ["O", 0.402, 0.1012, 0.4971], ["O", 0.0776, 0.3823, 0.517], ["Ge", 0.9607, 0.0663, 0.7623], ["O", 0.5258, 0.7374, 0.5673], ["O", 0.1987, 0.3011, 0.7644], ["Ge", 0.5721, 0.1325, 0.7339], ["O", 0.0877, 0.4348, 0.9407], ["O", 0.9712, 0.7822, 0.4927], ["O", 0.7829, 0.5293, 0.8341], ["O", 0.717, 0.1584, 0.5973], ["O", 0.3234, 0.9943, 0.9647], ["Ge", 0.1642, 0.9912, 0.8119], ["Ge", 0.2939, 0.07, 0.5934], ["O", 0.9531, 0.2194, 0.7481], ["O", 0.2569, 0.1454, 0.9042], ["O", 0.8955, 0.9789, 0.5805], ["O", 0.3728, 0.7831, 0.7433], ["O", 0.9628, 0.668, 0.7791], ["Ge", 0.266, 0.667, 0.7521], ["O", 0.5659, 0.006, 0.4398], ["O", 0.8846, 0.0479, 0.808], ["O", 0.3042, 0.193, 0.6281], ["Ge", 0.5579, 0.328, 0.9251], ["O", 0.1409, 0.6844, 0.7187], ["O", 0.6819, 0.5822, 0.6065], ["O", 0.1307, 0.13, 0.8362], ["O", 0.7441, 0.0949, 0.6777], ["O", 0.599, 0.1802, 0.821], ["O", 0.1297, 0.1295, 0.408], ["Ge", 0.8795, 0.0067, 0.6768], ["O", 0.8542, 0.4939, 0.9679], ["O", 0.5122, 0.2527, 0.4436], ["O", 0.3383, 0.6182, 0.8811], ["O", 0.953, 0.7716, 0.9552], ["O", 0.807, 0.7464, 0.5722], ["O", 0.0345, 0.4574, 0.7281], ["Ge", 0.7649, 0.4476, 0.509], ["O", 0.2653, 0.3131, 0.4355], ["O", 0.4959, 0.2252, 0.5664], ["O", 0.1315, 0.6369, 0.9804], ["O", 0.7758, 0.1652, 0.4328], ["Ge", 0.2382, 0.2282, 0.8604], ["O", 0.3156, 0.9441, 0.8108], ["O", 0.5605, 0.884, 0.7964], ["Ge", 0.3962, 0.3507, 0.4628], ["O", 0.659, 0.6396, 0.7653], ["O", 0.6326, 0.6292, 0.9858], ["O", 0.6487, 0.4427, 0.9427], ["Ge", 0.8159, 0.8073, 0.4887], ["O", 0.6232, 0.1157, 0.989], ["Ge", 0.6857, 0.5055, 0.7945], ["Ge", 0.6354, 0.8446, 0.8399], ["Ge", 0.9356, 0.3924, 0.9377], ["Ge", 0.8791, 0.9298, 0.8431], ["O", 0.7933, 0.792, 0.4365], ["Ge", 0.4081, 0.2876, 0.6518], ["Ge", 0.6085, 0.1165, 0.8693], ["O", 0.3535, 0.3437, 0.5122], ["O", 0.7017, 0.9863, 0.8601], ["Ge", 0.9732, 0.271, 0.5325], ["O", 0.9839, 0.1018, 0.6519], ["O", 0.8952, 0.3577, 0.4082], ["O", 0.9018, 0.3872, 0.8874], ["O", 0.6537, 0.9031, 0.6191], ["O", 0.6431, 0.5124, 0.5334], ["O", 0.7295, 0.3563, 0.6488], ["O", 0.5515, 0.7571, 0.8729], ["Ge", 0.6687, 0.6598, 0.5578], ["O", 0.4493, 0.7444, 0.9516], ["O", 0.4448, 0.4924, 0.4446], ["Ge", 0.4199, 0.908, 0.7721], ["O", 0.958, 0.9853, 0.4371], ["O", 0.307, 0.4864, 0.9508], ["O", 0.1551, 0.9949, 0.6001], ["O", 0.6625, 0.2305, 0.9004], ["O", 0.0508, 0.8685, 0.8279], ["O", 0.0592, 0.5111, 0.4418], ["O", 0.6147, 0.5533, 0.6861], ["O", 0.7901, 0.7987, 0.8307], ["Ge", 0.0129, 0.0674, 0.6015], ["Ge", 0.3216, 0.37, 0.7396], ["O", 0.4811, 0.4102, 0.6277], ["O", 0.7596, 0.9501, 0.9569], ["O", 0.968, 0.1713, 0.4918], ["O", 0.9317, 0.9472, 0.8906], ["O", 0.5842, 0.9832, 0.546], ["O", 0.3158, 0.3476, 0.6893], ["O", 0.2077, 0.9041, 0.5135], ["O", 0.8953, 0.9716, 0.7269], ["O", 0.8641, 0.6326, 0.704], ["Ge", 0.0438, 0.5232, 0.4943], ["Ge", 0.1344, 0.7846, 0.4948], ["O", 0.487, 0.0419, 0.892], ["Ge", 0.6247, 0.4796, 0.6393], ["O", 0.0209, 0.6135, 0.8575], ["O", 0.3604, 0.2275, 0.8274], ["O", 0.8855, 0.5502, 0.4999], ["Ge", 0.9997, 0.6141, 0.7313], ["O", 0.0317, 0.2047, 0.575], ["O", 0.9341, 0.2407, 0.9534], ["O", 0.7524, 0.4307, 0.7522]]}, "structure_after_r2scan": {"lattice_angstrom": [[10.88, 0.0, 0.0], [0.0, 10.88, 0.0], [0.0, 0.0, 33.709]], "sites_fractional": [["Si", 0.0216, 0.0338, 0.3988], ["Si", 0.2283, 0.2342, 0.3989], ["Si", 0.9943, 0.4736, 0.4041], ["Si", 0.2551, 0.7933, 0.4107], ["Si", 0.4849, 0.9723, 0.4025], ["Si", 0.7584, 0.3199, 0.4241], ["Si", 0.512, 0.5338, 0.4072], ["Si", 0.7317, 0.7244, 0.4057], ["Si", 0.1284, 0.3773, 0.3598], ["Si", 0.3817, 0.1248, 0.3653], ["Si", 0.1228, 0.8806, 0.362], ["Si", 0.3636, 0.6368, 0.368], ["Si", 0.6268, 0.3789, 0.3691], ["Si", 0.8834, 0.1215, 0.3558], ["Si", 0.6276, 0.8668, 0.364], ["Si", 0.8773, 0.6194, 0.3667], ["Si", 0.0019, 0.2564, 0.3204], ["Si", 0.2542, 0.004, 0.323], ["Si", 0.9973, 0.7475, 0.3244], ["Si", 0.2547, 0.5065, 0.3233], ["Si", 0.5048, 0.2522, 0.3255], ["Si", 0.7451, 0.9965, 0.3228], ["Si", 0.4962, 0.7481, 0.3237], ["Si", 0.7508, 0.4987, 0.3248], ["Si", 0.125, 0.125, 0.2824], ["Si", 0.375, 0.375, 0.2824], ["Si", 0.125, 0.625, 0.2824], ["Si", 0.375, 0.875, 0.2824], ["Si", 0.625, 0.125, 0.2824], ["Si", 0.875, 0.375, 0.2824], ["Si", 0.625, 0.625, 0.2824], ["Si", 0.875, 0.875, 0.2824], ["Si", 0.0, 0.0, 0.2421], ["Si", 0.25, 0.25, 0.2421], ["Si", 0.0, 0.5, 0.2421], ["Si", 0.25, 0.75, 0.2421], ["Si", 0.5, 0.0, 0.2421], ["Si", 0.75, 0.25, 0.2421], ["Si", 0.5, 0.5, 0.2421], ["Si", 0.75, 0.75, 0.2421], ["Si", 0.125, 0.375, 0.2017], ["Si", 0.375, 0.125, 0.2017], ["Si", 0.125, 0.875, 0.2017], ["Si", 0.375, 0.625, 0.2017], ["Si", 0.625, 0.375, 0.2017], ["Si", 0.875, 0.125, 0.2017], ["Si", 0.625, 0.875, 0.2017], ["Si", 0.875, 0.625, 0.2017], ["Si", 0.0, 0.25, 0.1614], ["Si", 0.25, 0.0, 0.1614], ["Si", 0.0, 0.75, 0.1614], ["Si", 0.25, 0.5, 0.1614], ["Si", 0.5, 0.25, 0.1614], ["Si", 0.75, 0.0, 0.1614], ["Si", 0.5, 0.75, 0.1614], ["Si", 0.75, 0.5, 0.1614], ["Si", 0.125, 0.125, 0.121], ["Si", 0.375, 0.375, 0.121], ["Si", 0.125, 0.625, 0.121], ["Si", 0.375, 0.875, 0.121], ["Si", 0.625, 0.125, 0.121], ["Si", 0.875, 0.375, 0.121], ["Si", 0.625, 0.625, 0.121], ["Si", 0.875, 0.875, 0.121], ["Si", 0.0018, 0.9919, 0.0803], ["Si", 0.2487, 0.2601, 0.0807], ["Si", 0.0011, 0.5066, 0.0792], ["Si", 0.2488, 0.7516, 0.0798], ["Si", 0.4999, 0.9935, 0.0821], ["Si", 0.7549, 0.2482, 0.0792], ["Si", 0.5031, 0.4955, 0.0812], ["Si", 0.7485, 0.749, 0.0796], ["Si", 0.1809, 0.4344, 0.0434], ["Si", 0.3719, 0.1239, 0.0468], ["Si", 0.1218, 0.8705, 0.0363], ["Si", 0.3513, 0.596, 0.044], ["Si", 0.6268, 0.3713, 0.0392], ["Si", 0.8653, 0.102, 0.0403], ["Si", 0.5982, 0.8518, 0.0393], ["Si", 0.8589, 0.6133, 0.0387], ["Si", 0.9888, 0.138, 0.985], ["Si", 0.2301, 0.0363, 0.0054], ["Si", 0.0055, 0.719, 0.9996], ["Si", 0.1588, 0.4853, 0.9767], ["Si", 0.5152, 0.2161, 0.0069], ["Si", 0.7063, 0.9989, 0.0037], ["Si", 0.4921, 0.697, 0.9968], ["Si", 0.7065, 0.4985, 0.9886], ["O", 0.2892, 0.5045, 0.7373], ["Ge", 0.4999, 0.8806, 0.5811], ["O", 0.0004, 0.011, 0.9591], ["O", 0.1835, 0.7807, 0.4525], ["Ge", 0.8834, 0.4723, 0.8479], ["O", 0.7027, 0.7529, 0.5211], ["Ge", 0.8919, 0.9086, 0.9417], ["Ge", 0.674, 0.56, 0.7222], ["Ge", 0.6, 0.1325, 0.5578], ["O", 0.7748, 0.9773, 0.4948], ["O", 0.0736, 0.0142, 0.7652], ["O", 0.1647, 0.6471, 0.7987], ["O", 0.8125, 0.3445, 0.5386], ["O", 0.3601, 0.9377, 0.5979], ["Ge", 0.3196, 0.0088, 0.9162], ["O", 0.715, 0.4072, 0.4604], ["Ge", 0.5356, 0.1274, 0.4751], ["O", 0.2837, 0.8613, 0.8974], ["O", 0.4392, 0.3771, 0.8919], ["Ge", 0.9988, 0.3402, 0.7648], ["O", 0.8229, 0.857, 0.6596], ["O", 0.6183, 0.6332, 0.4189], ["O", 0.4756, 0.1618, 0.6655], ["O", 0.1377, 0.6374, 0.5167], ["Ge", 0.3386, 0.1932, 0.5386], ["O", 0.192, 0.3735, 0.8725], ["Ge", 0.387, 0.7379, 0.9039], ["Ge", 0.3014, 0.4573, 0.9015], ["Ge", 0.0189, 0.6896, 0.8149], ["O", 0.1358, 0.154, 0.995], ["O", 0.6444, 0.1815, 0.5102], ["Ge", 0.7634, 0.851, 0.611], ["Ge", 0.6309, 0.1919, 0.6464], ["O", 0.409, 0.2744, 0.7545], ["Ge", 0.4514, 0.2819, 0.806], ["Ge", 0.8594, 0.0828, 0.4685], ["O", 0.387, 0.0038, 0.7369], ["O", 0.4964, 0.4344, 0.8114], ["O", 0.96, 0.3867, 0.8122], ["O", 0.3738, 0.8819, 0.4173], ["O", 0.4532, 0.2577, 0.9641], ["O", 0.3941, 0.1004, 0.4979], ["O", 0.0661, 0.3891, 0.5224], ["Ge", 0.9198, 0.0641, 0.7638], ["O", 0.5, 0.7307, 0.5646], ["O", 0.1545, 0.2989, 0.768], ["Ge", 0.5097, 0.1113, 0.7262], ["O", 0.0734, 0.4253, 0.9422], ["O", 0.9733, 0.8267, 0.5065], ["O", 0.7292, 0.5014, 0.8369], ["O", 0.6913, 0.1567, 0.5999], ["O", 0.3147, 0.9934, 0.9669], ["Ge", 0.1236, 0.9806, 0.8127], ["Ge", 0.2401, 0.014, 0.5723], ["O", 0.9073, 0.2169, 0.7505], ["O", 0.2319, 0.1396, 0.907], ["O", 0.8509, 0.9625, 0.5847], ["O", 0.3326, 0.7548, 0.7458], ["O", 0.9113, 0.6575, 0.7779], ["Ge", 0.2181, 0.6436, 0.7487], ["O", 0.5643, 0.0094, 0.442], ["O", 0.855, 0.0437, 0.8113], ["O", 0.2549, 0.1827, 0.6113], ["Ge", 0.5451, 0.3254, 0.9278], ["O", 0.0901, 0.6805, 0.7182], ["O", 0.6023, 0.547, 0.6037], ["O", 0.0988, 0.1135, 0.8411], ["O", 0.6988, 0.093, 0.6808], ["O", 0.5681, 0.1792, 0.8204], ["O", 0.1278, 0.1302, 0.4119], ["Ge", 0.834, 0.004, 0.6788], ["O", 0.8465, 0.4927, 0.9679], ["O", 0.5057, 0.2586, 0.4461], ["O", 0.3122, 0.6092, 0.884], ["O", 0.9395, 0.7657, 0.9575], ["O", 0.7713, 0.7042, 0.5925], ["O", 0.9913, 0.4516, 0.7283], ["Ge", 0.7603, 0.4615, 0.5069], ["O", 0.258, 0.3129, 0.4386], ["O", 0.4682, 0.2131, 0.5717], ["O", 0.1161, 0.6279, 0.9828], ["O", 0.7652, 0.1751, 0.4375], ["Ge", 0.2095, 0.2159, 0.8621], ["O", 0.2694, 0.918, 0.8111], ["O", 0.5155, 0.8776, 0.7967], ["Ge", 0.3884, 0.3543, 0.4652], ["O", 0.6158, 0.6318, 0.767], ["O", 0.6184, 0.6225, 0.9864], ["O", 0.6448, 0.4303, 0.9465], ["Ge", 0.8167, 0.8192, 0.4942], ["O", 0.6172, 0.1143, 0.9923], ["Ge", 0.6381, 0.4946, 0.7947], ["Ge", 0.5964, 0.8398, 0.8392], ["Ge", 0.9201, 0.3852, 0.9385], ["Ge", 0.8417, 0.9195, 0.8436], ["O", 0.8038, 0.7729, 0.4441], ["Ge", 0.3422, 0.2526, 0.6459], ["Ge", 0.5772, 0.1137, 0.8684], ["O", 0.3457, 0.3424, 0.515], ["O", 0.6673, 0.9802, 0.859], ["Ge", 0.9564, 0.2763, 0.5342], ["O", 0.943, 0.0906, 0.6533], ["O", 0.9, 0.3598, 0.4141], ["O", 0.8806, 0.377, 0.8887], ["O", 0.6092, 0.8955, 0.62], ["O", 0.6337, 0.5244, 0.5288], ["O", 0.6581, 0.345, 0.6567], ["O", 0.5217, 0.7515, 0.8741], ["Ge", 0.6434, 0.6512, 0.5619], ["O", 0.4328, 0.738, 0.9534], ["O", 0.4398, 0.4969, 0.4483], ["Ge", 0.3734, 0.8872, 0.7717], ["O", 0.9528, 0.9893, 0.4386], ["O", 0.2914, 0.4772, 0.9529], ["O", 0.1064, 0.9773, 0.5987], ["O", 0.6374, 0.2193, 0.9011], ["O", 0.0108, 0.8544, 0.8263], ["O", 0.0633, 0.518, 0.4447], ["O", 0.5601, 0.5555, 0.687], ["O", 0.7503, 0.7915, 0.8301], ["Ge", 0.9703, 0.0583, 0.6022], ["Ge", 0.2701, 0.3445, 0.7349], ["O", 0.408, 0.3989, 0.6386], ["O", 0.7471, 0.945, 0.9596], ["O", 0.9633, 0.1726, 0.4948], ["O", 0.8994, 0.9298, 0.8906], ["O", 0.5664, 0.9802, 0.5463], ["O", 0.2518, 0.2748, 0.6898], ["O", 0.2163, 0.9012, 0.5298], ["O", 0.8513, 0.9706, 0.7293], ["O", 0.8128, 0.6218, 0.7034], ["Ge", 0.0399, 0.5276, 0.4966], ["Ge", 0.1309, 0.7956, 0.503], ["O", 0.4557, 0.0332, 0.8894], ["Ge", 0.5552, 0.4653, 0.6426], ["O", 0.9674, 0.6095, 0.8564], ["O", 0.3283, 0.2074, 0.8279], ["O", 0.883, 0.5657, 0.5007], ["Ge", 0.9496, 0.607, 0.7297], ["O", 0.9862, 0.2, 0.5784], ["O", 0.9182, 0.236, 0.9567], ["O", 0.7031, 0.423, 0.7519]]}, "definitions": "The barrier for holes is the channel's valence edge less the insulator's, and that for electrons is the insulator's conduction edge less the channel's. By our own rule, the glass's valence edge passes over one filled level for every 20 anions, which in oxides usually puts it 0.2 to 0.7 eV under the highest, and with nitrogen can put it further. Its conduction edge passes over up to as many empty levels that are spread over fewer than ten atoms.", "notes_on_the_results": {"why_null": "Most of this design's stacks have no gap, so charge can cross their interfaces and pin the line-up. The mean barriers are left null, as are those of each stack with no gap."}, "run_times": ["r²SCAN and HSE06 on the channel's crystal in our DFT code (8 atoms): 26 s on 16 vCPUs (Intel Xeon).", "melt, quench and vibrations of the glass with PET-MAD, 6 runs (114 atoms): 2,234 to 2,953 s each on 4 vCPUs (AMD EPYC).", "r²SCAN relaxation of the glass in our DFT code, 6 runs (114 atoms): 148 to 634 s each on 16 vCPUs (AMD EPYC, Intel Xeon).", "levels of the glass in our DFT code, once with HSE06 and twice with dielectric-dependent PBE0, 6 runs (114 atoms): 408 to 4,064 s each on 16 vCPUs (AMD EPYC, Intel Xeon).", "melt and quench of the insulator on the channel with PET-MAD, 10 runs (230 atoms): 633 to 1,561 s each on 16 vCPUs (AMD EPYC, Intel Xeon).", "r²SCAN relaxation of the stack in our DFT code, 10 runs (230 atoms): 151 to 324 s each on 16 vCPUs (AMD EPYC)."]}